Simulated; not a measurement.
{"film": "Rh", "face": "Rh(111)", "precursor": "Rh(EtCp)(chd)", "co_reactants": ["CH3CH(CH3)OH"], "abbreviations": {"EtCpH": "1-ethylcyclopentadiene, C7H10", "EtCp": "ethylcyclopentadienyl, C7H9", "chd": "1,3-cyclohexadiene, C6H8", "C6H6": "benzene, C6H6"}, "about": "A calculated cycle of thermal atomic layer deposition (ALD), in growth on one face of the film itself, so it says nothing of nucleation on another material. Its values are calculated, and use a measurement only where they say so. The precursor and the process may never have been tried, and volatility wasn't calculated. * marks an adsorbed species, (g) a gas and (s) a solid. Formulas show which atoms are joined, and no multiple bonds.", "caveat": "In rev-vdW-DF2's tests of this slab with Cl, CO and an adatom, a finer k-mesh than the energies' moved an energy of adsorption by up to 0.01 eV (0.6%), a wider cell (where the site was the same) by 0.04 eV (2.1%), and more held layers by 0.06 eV (3.0%), where the percentages are of those energies' mean size. The clean slab has no moment in rev-vdW-DF2, but r²SCAN+rVV10 has a magnetic state that is 3 meV an atom lower, which isn't used.", "series": ["Thermal ALD on Rh(111) with CH3CH(CH3)OH, in which the metal's precursor changes", "Thermal ALD on Rh(111) from Rh(EtCp)(chd), in which the co-reactant changes", "Thermal ALD from Rh(EtCp)(chd) and CH3CH(CH3)OH, in which the film or its face changes"], "conditions": "Rh(EtCp)(chd) at 10 Pa for 2 s, then CH3CH(CH3)OH at 100 Pa for 10 s, each followed by 5 s in vacuum.", "method": {"slab": "The slab was cut from the crystal at rev-vdW-DF2's lattice (a = 3.811 Å), and is 6.6 Å thick, with its lowest 50% of atoms held.", "dft": "Plane-wave PAW DFT in our DFT code. Each adsorbed fragment and each step was calculated alone on a slab about 11 to 14 Å wide. Learned potentials proposed poses and paths, and rev-vdW-DF2 gave the structures and the adsorbates' harmonic vibrations. r²SCAN+rVV10, optB88-vdW and RPBE are single points on those. optB88-vdW is close kin to rev-vdW-DF2, so their agreement shows little. RPBE has no dispersion, and can leave a molecule unbound on those structures, which acts as a false barrier to its landing, so its kinetics means little for bulky precursors.", "network": "The steps were listed by rule: the loss of each ligand, the scissions of small fragments, chosen transfers of H and of ligands, and the ways to volatile products. A step outside that list may be faster. A metal complex or silane that any of our cycles doses is taken only in the pose in which it lands, even where a step makes it on the face. Some have a form that is lower by 0.2 to about 2 eV, so such a step can be far too slow. A larger ligand breaks down only by the one or two routes that a rough search with the learned potential PET-MAD found easiest, and takes H in one order. That choice matters: for one Ru precursor, adding other cycles' carbon fragments cut the growth 7 to 600 times, and the precursor's own deposition thousands of times.", "rates": "Harmonic transition-state theory, on the adsorbates' own modes less a saddle's lowest, with those under 50 cm⁻¹ raised to that, and ideal gases with their full entropy. There's no tunnelling, and equivalent paths count once. Diffusion and a molecule's landing in its adsorbed state are assumed to have no barrier. An atom joins or leaves a solid, with no barrier, as a bare adatom. On a flat face a lone one usually lies well above the solid, so the last ligand may leave more easily at a real step or island. A metal atom can also do so with one of the face's O, as at a kink, and in a further run with one halogen. Either can give etching, which may or may not be real. Where DFT's layers of a compound film's own elements, or of Al or Zn, gather into islands, atoms also pass straight between those and the solids, which can speed etching as well as growth, though a step's values are a lone adatom's. Other atoms first have to leave theirs.", "simulation": "Our own mean-field rate equations, with 15 sites a nm² and nothing fitted to measurements, ran from the clean face for up to 100 cycles. Residues can go on building up for thousands, so even a growth that isn't marked as still changing may later fall, or stop. By-products never return, one with a metal, Si or B but no C or H leaves no faster than its vapour pressure in that functional allows (where it isn't also a reactant, and the calculated solids and 100 Pa of O2 can make it up; RPBE's is often many powers of ten above the others', and can give false etching), and the face keeps its structure. In a cycle, residues stay on top and block the face, and a solid that their chemical potentials favour is only noted. The precursor was also run by itself, on the steps that all its cycles on this face share, and once more with its metal's carbides, nitrides, oxides and phosphides free to grow and one atomic layer of the film within reach. Any carbon of its own can also become graphite, with no barrier, in a third such run, and in no other. In those three its own O, and its N except on a nitride, are crowded as its other fragments are. No other solid has a surface of its own, so the model can miss the growth of an oxide that ends a real window. The cycles ended sooner only where they repeated exactly, or were very slow to integrate. Any others are marked as still changing if their deposit varied by over 5% plus 0.005 atoms a nm² in the last 30, unless they swing. A swing's mean can depend on the time steps. Bare foreign adatoms that are under 1e-20 a site name no solid, unless the face also holds islands of them, or bare carbon chains.", "crowding": "A fragment's binding weakens as in DFT's layers of it, or of one with the same two or more atoms other than H, and steeply beyond the densest, which a small cell can make too sharp for a large ligand. Any other, and NH3, is raised by the layer's spreading pressure times its van der Waals footprint, and if it's volatile by at most its binding. Any attraction in DFT's layers is left out, unless single atoms gather into islands. A gas with a calculated vapour pressure counts as volatile above 1e-4 Pa, a sharp switch that can itself start or stop the growth. Only this cycle's own layers lend their curves, so another cycle on this face may crowd the same fragment differently. A molecule that may lie on top of the layer takes almost no room, so one that evaporates slowly can pile up past a layer. A metal complex's saddle is raised as its reactants are, and any other by the mean of its two sides. There are no hydrogen bonds between unlike species, so NH3 and H2O are hindered too much. In 5678 of our rev-vdW-DF2 calculations of a fragment or a saddle in a layer of another, made after this rule was chosen, the mean rise was 0.52 eV, and 0.80 eV by this rule, whose mean error was 0.50 eV (77% of the rises' mean size). 40% of those layers were of O, CO, Cl or F, and 75% on pure metals. A full layer can jam, since a step's products need their whole size in it, which can give a false lack of growth. Growth can be very sensitive to those sizes: making one residue 7% smaller cut one cycle's a hundredfold, and giving fragments that differ only in H their own sizes, in place of one, moved some onsets by over 200 K, in several functionals alike. The model also assumes that H crowds only H, that bare metal atoms crowd only each other, that a co-reactant's own O, N, halogen, Si, B, Al or Zn species crowd only each other (but for O beside a halide or oxide precursor), and that all the rest crowd each other. In DFT's layers those groups do crowd each other. The assumption stands in for a real layer's defects and for reactions on top of it, so the groups' amounts can add up to more than a real face holds. One further run has a single group. Where a layer was calculated in two cells, and its lone fragment binds more strongly in the wider one than in the narrower, that gain is left out, as is any smaller repulsion."}, "checks_against_measurements": ["This model missed our pass mark against published processes (70% of each outcome right, and temperatures within 50 K, better than guessing their median and 75% in order). So did an earlier version, whose cases guided its changes. It ran at its own doses, on flat faces, and is fitted to no case, but wasn't built blind to any. Growth counted, self-limited or not, at any temperature that the paper tried, unless one foreign solid stayed favoured. The figures are rev-vdW-DF2's. Its new cases are too few for a pass. Of 6 processes that grew the metal, it grew it in 3, but all of those are just old cases with one more dose. In 6 that grew an oxide or a nitride, it grew no metal, but nothing else either. For 7 precursors, its temperatures of decomposition were a mean 219 K from the published ones (42% of the absolute temperature; +162 K with its sign), or 120 K (23%; +40 K) if their carbon can become graphite, against 85 K for guessing their median. Many of the published ones are only upper bounds, and one is disputed. On the old cases, which are no test of the changes, it grew the metal in 19 of the 24 that did (RPBE in 4, and rev-vdW-DF2 in 2 if every adsorbate crowds every other), and wrongly in 3 of the 11 that didn't. It was off by 78 K (16%; +58 K) in 18 lowest reported temperatures of growth, against 47 K for guessing, and by 267 K (50%; +255 K) in 8 of decomposition, or 126 K (24%; +37 K) with graphite, against 86 K. Temperatures outside 50 to 650 °C count as those ends, and without graphite 9 of the 15 precursors didn't decompose below 650 °C. Most of the processes that grew the metal burn the ligands of Ru, Rh or Ir, and none confirms the model's growth from a chloride, or of a silicide or an aluminide.", "Against the tabulated enthalpies of 26 whole reactions of 12 precursors (halides, carbonyls and RuO₄), for each molecule of precursor, the mean absolute error was 1.57 eV (47% of the mean size) in rev-vdW-DF2, 1.59 (47%) in r²SCAN+rVV10, 1.94 (57%) in optB88-vdW and 1.76 (52%) in RPBE. Every one was too far uphill in every method, so the methods' spread doesn't show this error. VASP repeated three of them in all but RPBE, and was a further 0.05 to 0.36 eV uphill (2% to 13% of the error). In rev-vdW-DF2, 93 differences between them of over 0.3 eV (5.1 on average) were 15% off, and 95% had the right sign. So rev-vdW-DF2 missed our pass mark (0.5 eV and 15%). For 3 that burn two precursors' ligands, the mean absolute error was 5.53 eV (8.9% of the mean size) in rev-vdW-DF2, 4.46 (7.1%) in r²SCAN+rVV10, 5.67 (9.1%) in optB88-vdW and 4.88 (7.8%) in RPBE. So rev-vdW-DF2 missed our pass mark (the same).", "Against 15 barriers of small molecules on Ru, Rh, Ir and NiAl, derived from measurements (three are those of functionals that match molecular beams, one of them RPBE), the mean absolute error was 0.41 eV (46% of the mean size) in rev-vdW-DF2, 0.50 (55%) in r²SCAN+rVV10, 0.35 (39%) in optB88-vdW and 0.16 (18%) in RPBE. On average rev-vdW-DF2 put the 7 from the gas 0.56 eV (77%) too low, the 5 splittings on the surface 0.29 eV (31%) too low and the 3 recombinations 0.28 eV (22%) too high. In rev-vdW-DF2, 29 differences between them of over 0.2 eV (0.87 on average) were 58% off, and 86% had the right sign. So rev-vdW-DF2 missed our pass mark (0.2 eV and 25%, with differences under 50% off and 85% right in sign). RPBE met it. Trends between faces are barely tested. No measured case had a halogen, a precursor or a large ligand, or was on Mo or a silicide.", "Against 9 binding energies of H, O and small molecules on Ru, Rh and Ir, derived from measurements, the mean absolute error was 0.33 eV (29% of the mean size) in rev-vdW-DF2, 0.49 (43%) in r²SCAN+rVV10, 0.33 (29%) in optB88-vdW and 0.29 (25%) in RPBE. In rev-vdW-DF2, all of them were too strong. RPBE's error is mostly that of NH₃ and two alkanes, which it binds too weakly or not at all. In rev-vdW-DF2, 7 differences between them of over 0.2 eV (0.61 on average) were 25% off, and 100% had the right sign. So rev-vdW-DF2 missed our pass mark (0.2 eV and 25%, with differences under 50% off and 85% right in sign). Trends between faces are barely tested. No measured case had a halogen, a precursor or a large ligand, or was on Mo or a compound."], "this_network": {"fragments": 103, "steps": {"with a saddle": 136, "with an estimated top": 2}, "layers": 12}, "how_steps_are_given": "Each functional's list is the reaction energy and the barrier (electronic, in eV), and log10 of the rate constant per second at 200, 300 and 400 °C. All are for the bare face, and count from reactants that lie apart, so crowding changes them. A rate is the constant times each reactant's coverage, and a landing's is for one site at its dose's pressure. The bonds and the prefactor are rev-vdW-DF2's, and the prefactor goes with the electronic barrier at 300 °C. The lists of fastest steps rank only scissions, chosen transfers and desorption, and not additions or most other reverse steps, which may be faster.", "cycle": {"simulation": "rev-vdW-DF2's at 400 °C", "outcome": "no growth of Rh, with solid C favoured", "route": "A closed route for one unit of film, which doesn't run at any useful rate. It's pieced together from the commonest steps in any of that simulation's cycles, with a preference for taking up a co-reactant and for ordinary by-products.", "net": {"reaction": "Rh(EtCp)(chd)(g) + 9/2 CH3CH(CH3)OH(g) → Rh(s) + 9/2 CH3C(CH3)O(g) + 13/2 C2H4(g)", "electronic energy, and free energy at 200, 300 and 400 °C with each gas at 1 bar, in eV": {"rev-vdW-DF2": [4.89, -0.64, -1.65, -2.66], "r²SCAN+rVV10": [5.46, -0.07, -1.09, -2.09], "optB88-vdW": [4.44, -1.09, -2.11, -3.11], "RPBE": [2.96, -2.57, -3.58, -4.59]}, "agreement": "The functionals agree on the sign at 300 °C, where they differ by up to 2.49 eV, or 118% of its mean size.", "by_other_methods": {"about": "Enthalpy at 298 K, partly from measurement. The gases and the solid's free atoms are in each method, in Gaussians, with rev-vdW-DF2's vibrations. The atoms condense by their elements' measured enthalpies of sublimation (CRC Handbook, 2000), and a compound forms from its elements in rev-vdW-DF2. It has no spin–orbit coupling, whose lowering of a heavy atom would put deposition further downhill. No rate or simulation uses it. Against the tabulated enthalpies of 12 reductions of gaseous halides and oxides by H₂, the mean absolute error was 0.46 eV (20% of the mean size) in ωB97M-V, 0.55 (23%) in ωB97M(2) and 0.35 (15%) in CCSD(T). So ωB97M-V missed our pass mark (0.5 eV and 15%). On the 26 reactions by which the slabs' methods were checked, the mean absolute error was 0.72 eV (21% of the mean size) in ωB97M-V, 0.85 (25%) in ωB97M(2) and 0.32 (9.4%) in CCSD(T). On the 3 that burn ligands, the mean absolute error was 1.68 eV (2.7% of the mean size) in ωB97M-V, 1.68 (2.7%) in ωB97M(2) and 0.32 (2.1%) in CCSD(T) (on the 1 that gave a value). No scored case had Rh or Ir.", "enthalpy_at_25_°C_eV": {"CCSD(T)": 4.39, "ωB97M-V": 3.9, "ωB97M(2)": 4.78}}}, "doses": [{"dose": "Rh(EtCp)(chd)", "sum": "Rh(EtCp)(chd)(g) + 9/2 CCHCHC* + 3 H* → Rh(s) + CCHCHC(C)CHC* + 13/2 C2H4(g) + 7/2 C2* + 4 C*", "steps": [{"step": "Rh(EtCp)(chd)(g) → Rh(EtCp)(chd)*", "rev-vdW-DF2": [-1.5, 0.0, 3.7, 3.6, 3.6], "r²SCAN+rVV10": [-1.91, 0.0, 3.7, 3.6, 3.6], "optB88-vdW": [-1.52, 0.0, 3.7, 3.6, 3.6], "RPBE": [0.54, 0.54, -6.9, -5.8, -5.0]}, {"step": "Rh(EtCp)(chd)* → Rh(cyclo[C(CHCH3)CHCHCHCH])(chd)* + H*", "rev-vdW-DF2": [-2.14, 0.36, 10.4, 10.8, 11.2], "r²SCAN+rVV10": [-2.43, 0.32, 10.8, 11.2, 11.5], "optB88-vdW": [-2.07, 0.45, 9.4, 10.1, 10.5], "RPBE": [-0.86, 0.55, 8.3, 9.1, 9.7], "bonds_at_the_saddle": "C–H 1.43 Å", "log10_prefactor": 14.0}, {"step": "Rh(cyclo[C(CHCH3)CHCHCHCH])(chd)* → Rh(chd)* + cyclo[C(CHCH3)CHCHCHCH]*", "rev-vdW-DF2": [-0.38, 6.9, 8.1, 8.9], "r²SCAN+rVV10": [-0.34, 0.6, 6.9, 8.1, 8.9], "optB88-vdW": [-0.37, 0.62, 6.8, 8.0, 8.8], "RPBE": [-1.04, 0.57, 7.3, 8.4, 9.1], "bonds_at_the_saddle": "Rh–C 3.06 Å", "log10_prefactor": 13.4}, {"step": "Rh(chd)* → Rh(cyclo[CH2CHCHCHCHCH])* + H*", "rev-vdW-DF2": [-0.45, 0.58, 6.8, 7.7, 8.3], "r²SCAN+rVV10": [-0.64, 0.51, 7.5, 8.3, 8.8], "optB88-vdW": [-0.33, 0.63, 6.2, 7.2, 7.9], "RPBE": [0.3, 1.04, 1.8, 3.5, 4.8], "bonds_at_the_saddle": "C–H 1.18 Å", "log10_prefactor": 12.7}, {"step": "Rh(cyclo[CH2CHCHCHCHCH])* → Rh* + cyclo[CH2CHCHCHCHCH]*", "note": "Its top is the highest of several saddles.", "rev-vdW-DF2": [-0.04, 0.8, 4.4, 5.8, 6.9], "r²SCAN+rVV10": [-0.05, 0.88, 3.5, 5.1, 6.2], "optB88-vdW": [-0.01, 0.79, 4.4, 5.9, 6.9], "RPBE": [0.1, 0.73, 5.1, 6.4, 7.3], "bonds_at_the_saddle": "Rh–C 2.10 Å", "log10_prefactor": 12.8}, {"step": "cyclo[C(CHCH3)CHCHCHCH]* → cyclo[C(CHCH2)CHCHCHCH]* + H*", "rev-vdW-DF2": [-0.15, 0.6, 7.4, 8.3, 9.0], "r²SCAN+rVV10": [-0.24, 0.57, 7.7, 8.6, 9.2], "optB88-vdW": [-0.04, 0.71, 6.2, 7.4, 8.2], "RPBE": [0.04, 0.75, 5.9, 7.1, 7.9], "bonds_at_the_saddle": "C–H 1.34 Å", "log10_prefactor": 13.6}, {"step": "cyclo[C(CHCH2)CHCHCHCH]* → cyclo[C(CHCH)CHCHCHCH]* + H*", "rev-vdW-DF2": [0.0, 0.54, 8.7, 9.5, 10.0], "r²SCAN+rVV10": [-0.07, 0.51, 9.0, 9.7, 10.2], "optB88-vdW": [0.11, 0.64, 7.6, 8.5, 9.2], "RPBE": [0.12, 0.66, 7.4, 8.4, 9.1], "bonds_at_the_saddle": "C–H 1.61 Å", "log10_prefactor": 14.2}, {"step": "cyclo[C(CHCH)CHCHCHCH]* → cyclo[C(CHC)CHCHCHCH]* + H*", "rev-vdW-DF2": [0.0, 0.55, 8.5, 9.3, 9.9], "r²SCAN+rVV10": [-0.05, 0.56, 8.4, 9.3, 9.9], "optB88-vdW": [0.05, 0.62, 7.8, 8.8, 9.4], "RPBE": [0.02, 0.59, 8.0, 9.0, 9.6], "bonds_at_the_saddle": "C–H 1.59 Å", "log10_prefactor": 14.2}, {"step": "cyclo[C(CHC)CHCHCHCH]* → CHCHCHCHCCHC*", "rev-vdW-DF2": [0.27, 1.13, 1.5, 3.5, 4.9], "r²SCAN+rVV10": [0.23, 1.18, 0.9, 3.1, 4.5], "optB88-vdW": [0.34, 1.2, 0.8, 2.9, 4.4], "RPBE": [0.34, 1.2, 0.7, 2.9, 4.4], "bonds_at_the_saddle": "C–C 1.96 Å", "log10_prefactor": 13.5}, {"step": "cyclo[CH2CHCHCHCHCH]* → C6H6* + H*", "rev-vdW-DF2": [-0.6, 0.34, 10.4, 10.8, 11.2], "r²SCAN+rVV10": [-0.66, 0.33, 10.4, 10.9, 11.2], "optB88-vdW": [-0.53, 0.43, 9.5, 10.1, 10.5], "RPBE": [-0.47, 0.44, 9.3, 10.0, 10.4], "bonds_at_the_saddle": "C–H 1.51 Å", "log10_prefactor": 13.8}, {"step": "C6H6* → cyclo[CCHCHCHCHCH]* + H*", "rev-vdW-DF2": [0.63, 1.13, 3.0, 4.9, 6.2], "r²SCAN+rVV10": [0.56, 1.11, 3.2, 5.1, 6.4], "optB88-vdW": [0.72, 1.22, 2.1, 4.1, 5.5], "RPBE": [0.7, 1.21, 2.2, 4.2, 5.6], "bonds_at_the_saddle": "C–H 1.72 Å", "log10_prefactor": 14.8}, {"step": "CHCHCHCHCCHC* → CHCHCCHC* + C2H2*", "rev-vdW-DF2": [0.34, 1.16, 1.3, 3.4, 4.8], "r²SCAN+rVV10": [0.24, 1.17, 1.2, 3.3, 4.8], "optB88-vdW": [0.34, 1.23, 0.5, 2.8, 4.3], "RPBE": [0.26, 1.23, 0.6, 2.8, 4.3], "bonds_at_the_saddle": "C–C 1.99 Å", "log10_prefactor": 13.6}, {"step": "cyclo[CCHCHCHCHCH]* → cyclo[CCCHCHCHCH]* + H*", "rev-vdW-DF2": [0.38, 1.03, 4.0, 5.8, 7.1], "r²SCAN+rVV10": [0.47, 1.14, 2.8, 4.8, 6.2], "optB88-vdW": [0.28, 0.94, 5.0, 6.6, 7.8], "RPBE": [-0.12, 0.56, 9.0, 9.9, 10.6], "bonds_at_the_saddle": "C–H 1.47 Å", "log10_prefactor": 14.8}, {"step": "cyclo[CCCHCHCHCH]* → CCHCHCHCHC*", "rev-vdW-DF2": [-0.56, 0.77, 5.6, 6.9, 7.9], "r²SCAN+rVV10": [-0.77, 0.78, 5.4, 6.8, 7.8], "optB88-vdW": [-0.36, 0.84, 4.8, 6.3, 7.3], "RPBE": [-0.05, 0.8, 5.2, 6.6, 7.6], "bonds_at_the_saddle": "C–C 1.95 Å", "log10_prefactor": 13.7}, {"step": "CCHCHCHCHC* → CCHCHCCHC* + H*", "rev-vdW-DF2": [0.15, 0.88, 6.1, 7.5, 8.4], "r²SCAN+rVV10": [0.08, 0.96, 5.3, 6.8, 7.8], "optB88-vdW": [0.28, 0.93, 5.6, 7.1, 8.1], "RPBE": [0.29, 0.82, 6.7, 8.0, 8.9], "bonds_at_the_saddle": "C–H 1.54 Å", "log10_prefactor": 15.2}, {"step": "CHCHCCHC* → CCHCCHC* + H*", "rev-vdW-DF2": [0.3, 0.76, 6.4, 7.7, 8.5], "r²SCAN+rVV10": [0.26, 0.78, 6.3, 7.5, 8.4], "optB88-vdW": [0.38, 0.86, 5.4, 6.8, 7.8], "RPBE": [0.35, 0.84, 5.6, 7.0, 7.9], "bonds_at_the_saddle": "C–H 1.63 Å", "log10_prefactor": 14.4}, {"step": "CCHCCHC* → CHCCHC* + C*", "rev-vdW-DF2": [-0.06, 1.15, 1.4, 3.5, 5.0], "r²SCAN+rVV10": [-0.2, 1.18, 1.1, 3.2, 4.7], "optB88-vdW": [0.0, 1.19, 1.0, 3.2, 4.7], "RPBE": [0.02, 1.21, 0.7, 2.9, 4.5], "bonds_at_the_saddle": "C–C 2.06 Å", "log10_prefactor": 13.6}, {"step": "CCHCHC* → CHCHC* + C*", "times": "9/2", "rev-vdW-DF2": [0.54, 1.53, -2.7, 0.0, 2.0], "r²SCAN+rVV10": [0.39, 1.54, -2.8, 0.0, 1.9], "optB88-vdW": [0.56, 1.56, -3.1, -0.3, 1.7], "RPBE": [0.59, 1.58, -3.3, -0.4, 1.6], "bonds_at_the_saddle": "C–C 2.08 Å", "log10_prefactor": 13.5}, {"step": "CHCCHC* → CCHC* + CH*", "rev-vdW-DF2": [0.07, 1.31, -0.7, 1.7, 3.3], "r²SCAN+rVV10": [0.02, 1.33, -0.9, 1.5, 3.2], "optB88-vdW": [0.11, 1.32, -0.7, 1.6, 3.3], "RPBE": [0.08, 1.28, -0.3, 2.0, 3.6], "bonds_at_the_saddle": "C–C 2.36 Å", "log10_prefactor": 13.2}, {"step": "CHCHC* → CCHC* + H*", "times": "9/2", "rev-vdW-DF2": [0.23, 0.75, 6.4, 7.6, 8.4], "r²SCAN+rVV10": [0.19, 0.75, 6.4, 7.6, 8.4], "optB88-vdW": [0.32, 0.84, 5.5, 6.8, 7.8], "RPBE": [0.29, 0.81, 5.8, 7.1, 8.0], "bonds_at_the_saddle": "C–H 1.63 Å", "log10_prefactor": 14.2}, {"step": "CCHC* → CHC* + C*", "times": "11/2", "rev-vdW-DF2": [-0.02, 1.13, 2.1, 4.2, 5.6], "r²SCAN+rVV10": [-0.18, 1.13, 2.2, 4.2, 5.6], "optB88-vdW": [0.04, 1.13, 2.2, 4.2, 5.6], "RPBE": [0.07, 1.18, 1.6, 3.7, 5.2], "bonds_at_the_saddle": "C–C 2.15 Å", "log10_prefactor": 14.1}, {"step": "CH* → C* + H*", "rev-vdW-DF2": [0.28, 1.03, 3.5, 5.2, 6.4], "r²SCAN+rVV10": [0.17, 0.98, 3.9, 5.6, 6.8], "optB88-vdW": [0.35, 1.09, 2.8, 4.6, 5.9], "RPBE": [0.37, 1.1, 2.7, 4.5, 5.9], "bonds_at_the_saddle": "C–H 1.61 Å", "log10_prefactor": 14.2}, {"step": "CCHCHCCHC* + C* → CCHCHC(C)CHC*", "rev-vdW-DF2": [-0.17, 1.01, 2.2, 4.1, 5.4], "r²SCAN+rVV10": [0.02, 1.21, 0.1, 2.4, 4.0], "optB88-vdW": [-0.27, 0.92, 3.2, 4.9, 6.2], "RPBE": [-0.36, 0.86, 3.8, 5.4, 6.6], "bonds_at_the_saddle": "C–C 2.33 Å", "log10_prefactor": 13.0}, {"step": "CHC* + H* → C2H2*", "times": "11/2", "rev-vdW-DF2": [-0.27, 0.7, 6.0, 7.3, 8.3], "r²SCAN+rVV10": [-0.17, 0.75, 5.4, 6.8, 7.8], "optB88-vdW": [-0.4, 0.7, 6.0, 7.3, 8.3], "RPBE": [-0.39, 0.7, 6.0, 7.3, 8.2], "bonds_at_the_saddle": "C–H 1.61 Å", "log10_prefactor": 13.5}, {"step": "C2H2* + H* → CH2CH*", "times": "13/2", "rev-vdW-DF2": [0.42, 0.63, 6.1, 7.3, 8.2], "r²SCAN+rVV10": [0.46, 0.67, 5.7, 7.0, 7.9], "optB88-vdW": [0.37, 0.64, 6.0, 7.3, 8.1], "RPBE": [0.35, 0.62, 6.2, 7.4, 8.3], "bonds_at_the_saddle": "C–H 1.50 Å", "log10_prefactor": 12.9}, {"step": "CH2CH* + H* → C2H4*", "times": "13/2", "rev-vdW-DF2": [0.07, 0.52, 7.1, 8.2, 8.9], "r²SCAN+rVV10": [0.17, 0.62, 6.1, 7.3, 8.2], "optB88-vdW": [-0.08, 0.48, 7.6, 8.6, 9.3], "RPBE": [-0.13, 0.49, 7.5, 8.5, 9.2], "bonds_at_the_saddle": "C–H 1.61 Å", "log10_prefactor": 12.8}, {"step": "C2H4* → C2H4(g)", "times": "13/2", "rev-vdW-DF2": [1.26, 1.26, 3.3, 5.4, 6.9], "r²SCAN+rVV10": [1.49, 1.49, 0.7, 3.3, 5.1], "optB88-vdW": [1.23, 1.23, 3.6, 5.7, 7.2], "RPBE": [0.51, 0.51, 11.2, 12.0, 12.5], "log10_prefactor": 16.5}, {"step": "2 C* → C2*", "times": "7/2", "rev-vdW-DF2": [0.73, 1.74, -5.2, -2.0, 0.2], "r²SCAN+rVV10": [0.9, 1.87, -6.6, -3.1, -0.7], "optB88-vdW": [0.69, 1.71, -4.9, -1.7, 0.5], "RPBE": [0.64, 1.68, -4.6, -1.5, 0.7], "bonds_at_the_saddle": "C–C 2.29 Å", "log10_prefactor": 13.3}, {"step": "Rh* → Rh(s)", "reaction_energy_eV": {"rev-vdW-DF2": -1.55, "r²SCAN+rVV10": -1.62, "optB88-vdW": -1.47, "RPBE": -1.36}}]}, {"dose": "CH3CH(CH3)OH", "sum": "CCHCHC(C)CHC* + 9/2 CH3CH(CH3)OH(g) + 7/2 C2* + 4 C* → 9/2 CH3C(CH3)O(g) + 9/2 CCHCHC* + 3 H*", "steps": [{"step": "CCHCHC(C)CHC* → CCHCHCCHC* + C*", "rev-vdW-DF2": [0.17, 1.19, 0.7, 2.9, 4.4], "r²SCAN+rVV10": [-0.02, 1.19, 0.7, 2.8, 4.4], "optB88-vdW": [0.27, 1.19, 0.7, 2.9, 4.4], "RPBE": [0.36, 1.22, 0.4, 2.6, 4.1], "bonds_at_the_saddle": "C–C 2.33 Å", "log10_prefactor": 13.3}, {"step": "CH3CH(CH3)OH(g) → CH3CH(CH3)OH*", "times": "9/2", "rev-vdW-DF2": [-0.83, 0.0, 5.0, 5.0, 4.9], "r²SCAN+rVV10": [-1.03, 0.0, 5.0, 5.0, 4.9], "optB88-vdW": [-0.9, 0.0, 5.0, 5.0, 4.9], "RPBE": [0.06, 0.06, 0.3, 0.6, 0.8]}, {"step": "CCHCHCCHC* → CHCCHCHC* + C*", "rev-vdW-DF2": [0.24, 1.34, -0.4, 2.0, 3.8], "r²SCAN+rVV10": [0.23, 1.43, -1.3, 1.3, 3.1], "optB88-vdW": [0.16, 1.23, 0.8, 3.0, 4.6], "RPBE": [0.08, 1.16, 1.5, 3.6, 5.1], "bonds_at_the_saddle": "C–C 2.15 Å", "log10_prefactor": 13.8}, {"step": "CH3CH(CH3)OH* → CH3CH(CH3)O* + H*", "times": "9/2", "rev-vdW-DF2": [-0.29, 0.79, 6.6, 7.7, 8.5], "r²SCAN+rVV10": [-0.42, 0.83, 6.2, 7.4, 8.2], "optB88-vdW": [-0.26, 0.84, 6.2, 7.3, 8.1], "RPBE": [0.01, 0.97, 4.8, 6.2, 7.2], "bonds_at_the_saddle": "O–H 1.54 Å", "log10_prefactor": 14.7}, {"step": "CH3CH(CH3)O* → CH3C(CH3)O* + H*", "times": "9/2", "rev-vdW-DF2": [-0.1, 0.6, 7.9, 8.8, 9.4], "r²SCAN+rVV10": [-0.17, 0.58, 8.1, 8.9, 9.5], "optB88-vdW": [-0.01, 0.69, 7.0, 8.0, 8.7], "RPBE": [0.15, 0.77, 6.2, 7.3, 8.2], "bonds_at_the_saddle": "C–H 1.54 Å", "log10_prefactor": 14.1}, {"step": "CHCCHCHC* → CCHCHC* + CH*", "rev-vdW-DF2": [-0.42, 0.83, 4.2, 5.6, 6.7], "r²SCAN+rVV10": [0.8, 4.5, 5.9, 6.9], "optB88-vdW": [-0.27, 0.89, 3.6, 5.1, 6.3], "RPBE": [-0.22, 0.88, 3.6, 5.2, 6.3], "bonds_at_the_saddle": "C–C 2.35 Å", "log10_prefactor": 13.0}, {"step": "CH3C(CH3)O* → CH3C(CH3)O(g)", "times": "9/2", "rev-vdW-DF2": [0.91, 0.91, 9.1, 10.7, 11.8], "r²SCAN+rVV10": [1.21, 1.21, 5.9, 8.1, 9.6], "optB88-vdW": [0.93, 0.93, 8.9, 10.6, 11.7], "RPBE": [-0.37, 0.0, 13.0, 13.1, 13.1], "log10_prefactor": 18.7}, {"step": "CH* → C* + H*", "values": "as above"}, {"step": "C2* + H* → CHC*", "times": "7/2", "rev-vdW-DF2": [-0.56, 0.76, 5.5, 6.9, 7.9], "r²SCAN+rVV10": [-0.49, 0.82, 4.8, 6.4, 7.4], "optB88-vdW": [-0.6, 0.76, 5.5, 6.9, 7.9], "RPBE": [-0.59, 0.76, 5.5, 6.9, 7.9], "bonds_at_the_saddle": "C–H 1.63 Å", "log10_prefactor": 13.6}, {"step": "CHC* + C* → CCHC*", "times": "7/2", "rev-vdW-DF2": [0.02, 1.15, 0.9, 3.1, 4.6], "r²SCAN+rVV10": [0.18, 1.31, -0.7, 1.7, 3.4], "optB88-vdW": [-0.04, 1.09, 1.6, 3.6, 5.0], "RPBE": [-0.07, 1.11, 1.4, 3.4, 4.9], "bonds_at_the_saddle": "C–C 2.15 Å", "log10_prefactor": 13.2}, {"step": "CCHC* + H* → CHCHC*", "times": "7/2", "rev-vdW-DF2": [-0.23, 0.52, 7.6, 8.6, 9.3], "r²SCAN+rVV10": [-0.19, 0.57, 7.2, 8.2, 9.0], "optB88-vdW": [-0.32, 0.52, 7.6, 8.6, 9.3], "RPBE": [-0.29, 0.52, 7.6, 8.6, 9.3], "bonds_at_the_saddle": "C–H 1.63 Å", "log10_prefactor": 13.2}, {"step": "CHCHC* + C* → CCHCHC*", "times": "7/2", "rev-vdW-DF2": [-0.54, 0.99, 2.3, 4.2, 5.5], "r²SCAN+rVV10": [-0.39, 1.15, 0.7, 2.8, 4.3], "optB88-vdW": [-0.56, 1.0, 2.2, 4.1, 5.4], "RPBE": [-0.59, 0.99, 2.4, 4.2, 5.5], "bonds_at_the_saddle": "C–C 2.08 Å", "log10_prefactor": 12.9}]}]}, "competing_reactions": {"fastest_steps_of_each_reactant_and_ligand": {"Rh(EtCp)(chd)*": [{"step": "Rh(EtCp)(chd)* → Rh(cyclo[C(CHCH3)CHCHCHCH])(chd)* + H*", "values": "as above"}, {"step": "Rh(EtCp)(chd)* → Rh(chd)* + (EtCp)*", "note": "Its top isn't a converged saddle, but is held where a learned potential's was.", "rev-vdW-DF2": [-2.06, 0.37, 9.2, 9.7, 10.2], "r²SCAN+rVV10": [-2.21, 0.36, 9.2, 9.8, 10.2], "optB88-vdW": [-2.06, 0.36, 9.2, 9.8, 10.2], "RPBE": [-1.63, 0.64, 6.2, 7.3, 8.1], "log10_prefactor": 13.0}, {"step": "Rh(EtCp)(chd)* → Rh(cyclo[CH2CHCHCHCHCH])(EtCp)* + H*", "rev-vdW-DF2": [-2.26, 0.77, 6.1, 7.3, 8.2], "r²SCAN+rVV10": [-2.59, 0.81, 5.6, 6.9, 7.8], "optB88-vdW": [-2.11, 0.76, 6.1, 7.3, 8.2], "RPBE": [-0.92, 7.7, 8.7, 9.3], "bonds_at_the_saddle": "C–H 1.48 Å", "log10_prefactor": 14.0}, {"step": "Rh(EtCp)(chd)* → Rh(EtCp)(chd)(g)", "rev-vdW-DF2": [1.5, 1.5, 1.8, 4.5, 6.4], "r²SCAN+rVV10": [1.91, 1.91, -2.6, 0.9, 3.3], "optB88-vdW": [1.52, 1.52, 1.6, 4.4, 6.3], "RPBE": [-0.54, 0.0, 13.0, 13.1, 13.1], "log10_prefactor": 17.7}], "CH3CH(CH3)OH*": [{"step": "CH3CH(CH3)OH* → CH3CH(CH3)OH(g)", "rev-vdW-DF2": [0.83, 0.83, 8.3, 9.7, 10.6], "r²SCAN+rVV10": [1.03, 1.03, 6.1, 7.9, 9.1], "optB88-vdW": [0.9, 0.9, 7.6, 9.1, 10.1], "RPBE": [-0.06, 0.0, 13.0, 13.1, 13.1], "log10_prefactor": 17.0}, {"step": "CH3CH(CH3)OH* → CH3CH(CH3)O* + H*", "values": "as above"}, {"step": "CH3CH(CH3)OH* → CH3CH(CH2)OH* + H*", "rev-vdW-DF2": [0.0, 0.68, 6.4, 7.4, 8.1], "r²SCAN+rVV10": [-0.11, 0.63, 6.9, 7.8, 8.5], "optB88-vdW": [0.08, 0.78, 5.2, 6.4, 7.3], "RPBE": [0.27, 0.92, 3.8, 5.2, 6.3], "bonds_at_the_saddle": "C–H 1.49 Å", "log10_prefactor": 13.3}], "(EtCp)*": [{"step": "(EtCp)* → cyclo[C(CHCH3)CHCHCHCH]* + H*", "rev-vdW-DF2": [-0.46, 0.34, 10.3, 10.8, 11.2], "r²SCAN+rVV10": [-0.56, 0.31, 10.7, 11.1, 11.4], "optB88-vdW": [-0.39, 0.43, 9.4, 10.1, 10.5], "RPBE": [-0.27, 0.48, 8.9, 9.7, 10.2], "bonds_at_the_saddle": "C–H 1.42 Å", "log10_prefactor": 13.8}], "chd*": [{"step": "chd* → cyclo[CH2CHCHCHCHCH]* + H*", "rev-vdW-DF2": [-0.62, 0.29, 10.2, 10.7, 11.1], "r²SCAN+rVV10": [-0.73, 0.28, 10.3, 10.8, 11.1], "optB88-vdW": [-0.52, 0.32, 9.9, 10.4, 10.8], "RPBE": [-0.45, 0.31, 10.0, 10.5, 10.9], "bonds_at_the_saddle": "C–H 1.14 Å", "log10_prefactor": 13.3}, {"step": "chd* → chd(g)", "rev-vdW-DF2": [2.4, 2.4, -7.2, -2.7, 0.4], "r²SCAN+rVV10": [2.81, 2.81, -11.5, -6.3, -2.7], "optB88-vdW": [2.3, 2.3, -6.1, -1.9, 1.1], "RPBE": [0.7, 0.7, 11.0, 12.2, 13.1], "log10_prefactor": 18.4}]}, "the_precursor_alone": {"about": "One dose and purge of the precursor on the clean face at 400 °C, in rev-vdW-DF2's simulation.", "gases_given_off_less_taken_up_per_nm2": {"H2(g)": 8.4, "Rh(EtCp)(chd)(g)": -1.6, "C6H6(g)": 0.23, "chd(g)": 0.022}, "left_on_each_nm2": {"CCHCHC(C)CHC*": 2.4, "CCHCHC*": 0.47}, "one_of_its_routes": "Rh(EtCp)(chd)(g) → Rh(s) + C6H6(g) + CCHCHC(C)CHC* + 4 H2(g)", "steps": [{"step": "Rh(EtCp)(chd)(g) → Rh(EtCp)(chd)*", "values": "as above"}, {"step": "Rh(EtCp)(chd)* → Rh(cyclo[C(CHCH3)CHCHCHCH])(chd)* + H*", "values": "as above"}, {"step": "Rh(cyclo[C(CHCH3)CHCHCHCH])(chd)* → Rh(chd)* + cyclo[C(CHCH3)CHCHCHCH]*", "values": "as above"}, {"step": "Rh(chd)* → Rh(cyclo[CH2CHCHCHCHCH])* + H*", "values": "as above"}, {"step": "Rh(cyclo[CH2CHCHCHCHCH])* → Rh* + cyclo[CH2CHCHCHCHCH]*", "values": "as above"}, {"step": "cyclo[C(CHCH3)CHCHCHCH]* → cyclo[C(CHCH2)CHCHCHCH]* + H*", "values": "as above"}, {"step": "cyclo[C(CHCH2)CHCHCHCH]* → cyclo[C(CHCH)CHCHCHCH]* + H*", "values": "as above"}, {"step": "cyclo[C(CHCH)CHCHCHCH]* → cyclo[C(CHC)CHCHCHCH]* + H*", "values": "as above"}, {"step": "cyclo[C(CHC)CHCHCHCH]* → CHCHCHC(CH)CHC*", "rev-vdW-DF2": [0.55, 1.17, 0.9, 3.0, 4.5], "r²SCAN+rVV10": [0.51, 1.19, 0.7, 2.8, 4.3], "optB88-vdW": [0.66, 1.26, -0.1, 2.2, 3.8], "RPBE": [0.67, 1.26, -0.1, 2.2, 3.8], "bonds_at_the_saddle": "C–C 1.99 Å", "log10_prefactor": 13.3}, {"step": "CHCHCHC(CH)CHC* → CCHCHC(CH)CHC* + H*", "rev-vdW-DF2": [-0.14, 0.44, 9.7, 10.4, 10.8], "r²SCAN+rVV10": [-0.21, 0.41, 10.0, 10.6, 11.0], "optB88-vdW": [-0.07, 0.51, 9.0, 9.8, 10.3], "RPBE": [-0.1, 0.49, 9.2, 9.9, 10.5], "bonds_at_the_saddle": "C–H 1.59 Å", "log10_prefactor": 14.2}, {"step": "cyclo[CH2CHCHCHCHCH]* → C6H6* + H*", "values": "as above"}, {"step": "CCHCHC(CH)CHC* → CCHCHC(C)CHC* + H*", "rev-vdW-DF2": [-0.15, 0.42, 10.3, 10.9, 11.3], "r²SCAN+rVV10": [-0.17, 0.44, 10.0, 10.7, 11.1], "optB88-vdW": [-0.15, 0.42, 10.2, 10.8, 11.3], "RPBE": [-0.29, 0.3, 11.5, 11.9, 12.2], "bonds_at_the_saddle": "C–H 1.59 Å", "log10_prefactor": 14.6}, {"step": "C6H6* → C6H6(g)", "rev-vdW-DF2": [2.39, 2.39, -7.8, -3.4, -0.4], "r²SCAN+rVV10": [2.81, 2.81, -12.3, -7.1, -3.5], "optB88-vdW": [2.21, 2.21, -5.9, -1.8, 1.0], "RPBE": [11.1, 12.2, 13.0], "log10_prefactor": 17.6}, {"step": "2 H* → H2*, with no saddle by assumption", "times": "4", "note": "Many starts of H2* fell apart as they relaxed on the learned potential PET-MAD, so the simulation lets it split and rejoin with no saddle, beside any path that has one. DFT didn't test that.", "reaction_energy_eV": {"rev-vdW-DF2": 0.57, "r²SCAN+rVV10": 0.62, "optB88-vdW": 0.53, "RPBE": 0.53}}, {"step": "H2* → H2(g)", "times": "4", "rev-vdW-DF2": [0.47, 0.47, 9.4, 10.2, 10.7], "r²SCAN+rVV10": [0.65, 0.65, 7.4, 8.6, 9.3], "optB88-vdW": [0.39, 0.39, 10.3, 10.9, 11.3], "RPBE": [0.22, 0.22, 12.0, 12.3, 12.6], "log10_prefactor": 14.3}, {"step": "Rh* → Rh(s)", "values": "as above"}]}, "by_thermodynamics": {"about": "Each reactant's most favourable overall reaction by itself or with the film, whatever its rate, among the calculated solids and this network's gases, by rev-vdW-DF2's free energy at 300 °C.", "Rh(EtCp)(chd)": {"reaction": "Rh(EtCp)(chd)(g) → Rh(s) + 35/4 C(s) + 17/4 CH4(g)", "electronic energy, and free energy at 200, 300 and 400 °C with each gas at 1 bar, in eV": {"rev-vdW-DF2": [-5.1, -7.24, -7.64, -8.02], "r²SCAN+rVV10": [-5.25, -7.4, -7.79, -8.17], "optB88-vdW": [-5.29, -7.44, -7.83, -8.21], "RPBE": [-4.25, -6.39, -6.79, -7.17]}, "agreement": "The functionals agree on the sign at 300 °C, where they differ by up to 1.04 eV, or 14% of its mean size."}, "CH3CH(CH3)OH": {"reaction": "CH3CH(CH3)OH(g) → 1/2 C(s) + 1/2 CO2(g) + 2 CH4(g)", "electronic energy, and free energy at 200, 300 and 400 °C with each gas at 1 bar, in eV": {"rev-vdW-DF2": [-0.65, -1.7, -1.89, -2.07], "r²SCAN+rVV10": [-0.63, -1.68, -1.87, -2.05], "optB88-vdW": [-0.7, -1.75, -1.94, -2.12], "RPBE": [-0.94, -1.99, -2.18, -2.36]}, "agreement": "The functionals agree on the sign at 300 °C, where they differ by up to 0.31 eV, or 16% of its mean size."}}, "decomposition_in_the_gas": {"method": "Single points in Gaussian bases in our DFT code, on PBE0-D3(BJ) structures, for the single steps that a search with the learned potential OrbMol-v2 found likeliest. Saddles have transition-state theory's rates, and bonds that break without one a ceiling, from rejoining at every collision. The rates are for 10 Pa of the vapour in 100 Pa of N2, and are forward ones alone, so less is lost where the products rejoin. Surfaces, chains and routes of several steps aren't counted, and can be far faster. Against 5 measured rates of silanes' and aluminium alkyls' eliminations at high pressure, the rates were off by a mean factor of 18.1 in ωB97M-V, 19.8 in PBE0-D3(BJ) and 86.0 in r²SCAN-D4. As free-energy barriers, in ωB97M-V, 8 differences between them of over 0.2 eV (0.68 on average) were 29% off, and 100% had the right sign. So ωB97M-V missed our pass mark (tenfold, with differences under 50% off and 85% right in sign). No transition metal's rate was checked, nor the slowing at low pressure. These rates aren't in the simulation.", "Rh(EtCp)(chd)": {"fastest_at_400_°C": "Rh(EtCp)(chd) → Rh(EtCp) + chd", "doubts": ["A cyclic diene can pass its hydrogens to the metal and on to another ligand, or lose them as H2, in several steps, which the total lacks.", "Some of these results are doubtful; see the notes after them."], "log10 of a ceiling on the calculated channels' forward rate per second at 200, 300 and 400 °C": {"ωB97M-V": [-13.1, -7.1, -2.9], "PBE0-D3(BJ)": [-15.3, -8.9, -4.4], "r²SCAN-D4": [-17.5, -10.7, -6.0], "ωB97M(2)": [-20.3, -13.0, -7.9], "CCSD(T)": [-18.8, -11.8, -6.9]}, "notes_on_the_results": {"doubts": ["The fastest channel, Rh(EtCp)(chd) → Rh(EtCp) + chd, needs a change of spin, so its real rate may be lower by many powers of ten.", "ωB97M-V's energy of Rh(EtCp)(chd) → Rh(EtCp) + chd is 52 kJ/mol below CCSD(T)'s 373 (both electronic), so the main value is unsure."]}}, "CH3CH(CH3)OH": {"fastest_at_400_°C": "CH3CH(CH3)OH → CH3CHCH2 + H2O", "log10 of the calculated channels' forward rate per second at 200, 300 and 400 °C": {"ωB97M-V": [-16.1, -10.9, -7.3], "PBE0-D3(BJ)": [-15.7, -10.5, -6.9], "r²SCAN-D4": [-14.0, -9.2, -5.6], "ωB97M(2)": [-16.6, -11.3, -7.6], "CCSD(T)": [-16.9, -11.6, -7.8]}}}}, "simulated_growth": {"about": "Simulated every 25 °C. Growth is the metal's atoms a nm² in the last cycle, and counts from 0.15. It's unlimited, as in chemical vapour deposition, if it's over 30 or if a dose of the precursor by itself still deposits over a quarter as much after 200 to 1,900 s of it, on the shared steps, which lack any traps or routes that this cycle's add. That deposit may then still be changing, by tenfold or more. What one reactant deposits otherwise is named at about that share, and etching is a net loss of the metal. Such rates assume an endless supply of gas. Self-limited growth needn't be saturated, since the cycle may clear the residues that stop a reactant by itself. A window is where growth is self-limited, the metal's share of the deposit is within 9 at.% of the film's, the precursor doesn't go on depositing with its residues, and no foreign solid is named. One is named only if it's favoured at the end of every dose (in unlimited growth, of the precursor's), among the elements and the incomplete set of compounds, nearly all binary, that were calculated. The face also has to hold over one atom a nm² of each of its foreign elements, even if only in whole ligands, so a solid may be favoured within a window too. Of several, the one that gains most for each of its atoms is named, though another may be more stable. All four functionals put every checked deposition from a halide, a carbonyl or RuO4 too far uphill, by about half of its enthalpy's mean size, so a lack of growth, or etching, may be false even where they agree.", "doubt": "The precursor's carbon has no sink in the model's main runs, so any that stays shuts the face, and limits the growth by assumption. A lack of deposition by the precursor alone, or a window's upper end, is therefore no sign that it's stable. In the other limit, if its carbon can also become graphite with no barrier, which may be too easy, the precursor alone first goes on depositing at 325 °C in rev-vdW-DF2. Only bare C atoms and chains become graphite, so any other fragments can jam the face, and delay that by over 100 K.", "rev-vdW-DF2": {"outcomes": {"50 to 650 °C": "no growth of Rh, with solid C favoured"}, "°C": [100, 150, 200, 250, 300, 350, 400], "Rh in a cycle": [0, 0, 0, 0, 0, 0, 0], "Rh from the precursor alone, with no sink for its carbon": [0, 0, 0, 0, 0, 0, 0], "Rh from the precursor alone, if its residues can form solids, and its carbon graphite, with no barrier": [0, 0, 0, 0.007, 0, 3.3, 6.0], "C left in broken ligands by its first dose": [18, 18, 19, 19, 19, 19, 19], "at_400_°C_where_the_cycles_give_no_growth": {"left_on_each_nm2": {"CCHCHC(C)CHC*": 2.6, "CCHCHC*": 0.22}, "most_limiting_step": "The face is still slowly filling with C, of which the doses remove less than they bring."}}, "r²SCAN+rVV10": {"outcomes": {"50 to 650 °C": "no growth of Rh, with solid C favoured"}, "°C": [100, 150, 200, 250, 300, 350, 400], "Rh in a cycle": [0, 0, 0, 0, 0, 0, 0], "Rh from the precursor alone, with no sink for its carbon": [0, 0, 0, 0, 0, 0, 0], "Rh from the precursor alone, if its residues can form solids, and its carbon graphite, with no barrier": [0, 0, 0, 0, 0.017, 3.3, 3.7], "C left in broken ligands by its first dose": [19, 20, 20, 20, 20, 20, 20], "at_400_°C_where_the_cycles_give_no_growth": {"left_on_each_nm2": {"CCHCHC(C)CHC*": 2.3, "CCHCHC*": 0.85}, "most_limiting_step": "The face is still slowly filling with C, of which the doses remove less than they bring."}}, "optB88-vdW": {"outcomes": {"50 to 625 °C": "no growth of Rh, with solid C favoured", "650 °C": "unlimited growth, with solid C favoured"}, "°C": [100, 150, 200, 250, 300, 350, 400], "Rh in a cycle": [0, 0, 0, 0, 0, 0, 0], "Rh from the precursor alone, with no sink for its carbon": [0, 0, 0, 0, 0, 0, 0], "Rh from the precursor alone, if its residues can form solids, and its carbon graphite, with no barrier": [0, 0, 0, 0, 0, 3.4, 5.8], "C left in broken ligands by its first dose": [18, 18, 18, 18, 18, 18, 18], "at_400_°C_where_the_cycles_give_no_growth": {"left_on_each_nm2": {"CCHCHC(C)CHC*": 2.7, "CCHCHC*": 0.07}, "most_limiting_step": "Rh(EtCp)(chd)* → Rh(chd)* + (EtCp)*, in the dose and purge of Rh(EtCp)(chd). Its barrier on the bare face is 0.36 eV. Made ten times faster both ways, it raises the growth a few cycles later from 0.00038 to 0.0032, the most of 25 tried that pile up no residue. Over the last 20 of 200 more cycles the mean growth is 0.00044 with that haste, and 0.00015 without."}}, "RPBE": {"outcomes": {"50 to 650 °C": "no growth of Rh"}, "°C": [100, 150, 200, 250, 300, 350, 400], "Rh in a cycle": [0, 0, 0, 0, 0, 0, 0], "Rh from the precursor alone, with no sink for its carbon": [0, 0, 0, 0, 0, 0, 0], "Rh from the precursor alone, if its residues can form solids, and its carbon graphite, with no barrier": [0, 0, 0, 0, 0, 0, 0], "C left in broken ligands by its first dose": [0, 0, 0, 0, 0, 0, 0], "at_400_°C_where_the_cycles_give_no_growth": {"left_on_each_nm2": {}, "most_limiting_step": "Rh(EtCp)(chd)* → Rh(cyclo[C(CHCH3)CHCHCHCH])(chd)* + H*, in the dose and purge of Rh(EtCp)(chd). Its barrier on the bare face is 0.55 eV. Made ten times faster both ways, it raises the growth a few cycles later from 1.8e-07 to 1.3e-06, the most of 49 tried that pile up no residue. Over the last 20 of 200 more cycles the mean growth is 1.3e-06 with that haste, and 1.8e-07 without."}}, "rev-vdW-DF2, if every adsorbate crowds every other": {"50 to 650 °C": "no growth of Rh, with solid C favoured"}}, "one_simulated_cycle": {"about": "Cycle 100 of rev-vdW-DF2's simulation at 400 °C, on each nm². Only the largest amounts are given.", "doses": [{"dose": "Rh(EtCp)(chd)", "gases_given_off_less_taken_up": {}, "left_after_its_purge": {"CCHCHC(C)CHC*": 2.6, "CCHCHC*": 0.22}}, {"dose": "CH3CH(CH3)OH", "gases_given_off_less_taken_up": {}, "left_after_its_purge": {"CCHCHC(C)CHC*": 2.6, "CCHCHC*": 0.22}}]}, "simulated_window_up_to_400_°C": {"rev-vdW-DF2": "none", "r²SCAN+rVV10": "none", "optB88-vdW": "none", "RPBE": "none", "agreement": "No functional has one.", "rev-vdW-DF2, if every adsorbate crowds every other": "none"}}